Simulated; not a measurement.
{"formula": "Cu2FeSiS4", "space_group": "Pmn2_1", "property": "orbital make-up of the electronic states", "method": {"name": "r²SCAN, with Löwdin's projections of the states", "program": "our DFT code", "known_error": "In our tests on 61 crystals, our DFT code and VASP agreed within 0.05 eV on a centre and 1 point on a share nine times in ten, but another choice of orbitals often changes a share by 10 to 60% of itself, and typically moves a centre by 0.1 eV, or by 0.3 for an early metal's d and 0.7 for a metal's p."}, "notes": ["Our DFT code projects the states on free atoms' orbitals, made orthogonal by Löwdin's method, and our own script averages over energy, so counts and shares are approximate.", "A shell's centre is the mean energy of the middle 80% of its filled states, over all its element's atoms, and its marks are the means around their 10% and 90% points. Its count includes its share of the bonds, so a formally empty shell has one too.", "Energies are from the valence-band top, and states are counted down to −12 eV, or −17 for Si 3p and S 3p. A shell may have gaps between its marks, so its centre is a mean and needn't be a level. Weight in a distant band can pull a mark far out, and the centre too.", "The shares of the highest filled and the lowest empty state are means over any states that are degenerate with them. Those within 0.3 eV can differ, since a flatter band nearby can outweigh that state.", "The rest of the states lies in shells that aren't named, such as most elements' outer s, or in no orbital, as between the atoms. Most metals' empty p shells aren't projected on, so their neighbours' counts and shares take in part of that weight.", "The remaining notes are on the crystal's structure and ground state.", "r²SCAN can choose the wrong magnetic order, or give one to a crystal that really has none."], "caution": "The crystal's structure or ground state is in some doubt; see the notes after the results.", "structure": {"cell": {"a": 7.388, "b": 6.343, "c": 6.106}, "sites": [["Cu", "4b", 0.2483, 0.1737, 0], ["Fe", "2a", 0, 0.3442, 0.4879], ["Si", "2a", 0, 0.6707, 0.9896], ["S", "2a", 0, 0.3523, 0.8717], ["S", "2a", 0, 0.6789, 0.3422], ["S", "4b", 0.2372, 0.832, 0.8726]], "relaxed_in": "r²SCAN", "starting_structure": "a calculated one from the Materials Project"}, "values": {"filled_shells": {"Cu 3d": {"electrons_per_atom": 9.7, "centre_eV": -1.9, "lower_mark_eV": -4.0, "upper_mark_eV": -0.8}, "Fe 3d": {"electrons_per_atom": 6.4, "centre_eV": -2.93, "lower_mark_eV": -5.1, "upper_mark_eV": -0.3}, "Si 3p": {"electrons_per_atom": 2.2, "centre_eV": null, "lower_mark_eV": null, "upper_mark_eV": -2.6}, "S 3p": {"electrons_per_atom": 4.8, "centre_eV": -4.36, "lower_mark_eV": -6.7, "upper_mark_eV": -1.1}}, "shares_within_0.3_eV_of_the_valence_band_top_percent": {"Fe 3d": 65, "Cu 3d": 15, "S 3p": 14, "Si 3p": 2, "the rest": 5}, "shares_within_0.3_eV_of_the_conduction_band_bottom_percent": {"Fe 3d": 74, "S 3p": 12, "Cu 3d": 4, "Si 3p": 2, "the rest": 8}, "shares_of_the_highest_filled_state_percent": {"Fe 3d": 63, "Cu 3d": 16, "S 3p": 15, "Si 3p": 2, "the rest": 5}, "shares_of_the_lowest_empty_state_percent": {"Fe 3d": 83, "S 3p": 6, "Cu 3d": 2, "Si 3p": 2, "the rest": 7}}, "ground_state": {"method": "r²SCAN", "program": "our DFT code", "energy_above_hull_meV_per_atom": 0, "magnetic_order": "antiferromagnetic"}, "notes_on_the_results": {"notes": ["Part of Si 3p lies far down, among the s bands, which pull its lower mark down to −14.2 eV, and can pull its centre too, which comes out at −7.91 eV, so neither is given as a value.", "The remaining notes are on the crystal's structure and ground state.", "Without a U, the gap in r²SCAN of a compound with moments on an open d shell can be several times too narrow."]}, "run_times": {"this_property": ["Our DFT code, r²SCAN single point with density of states (32 atoms, 4×4×4 k-mesh, 8×8×8 k-mesh for the density of states, spin-polarised): 6.6 min on 16 vCPUs (AMD EPYC)."]}}